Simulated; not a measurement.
{"formula": "V(CO3)2", "space_group": "P2_1/c", "property": "magnetic ground state among collinear orders", "method": {"name": "r²SCAN+U (U = 1 eV on V)", "program": "dft", "known_error": "On oxides and halides with a U in our tests, it told rightly whether a magnet has a net moment or is an antiferromagnet in 158 of 184, missed measured ordered moments by 0.3 μB on average, and gave an order to 10 of 11 that really have none. Its competing phases and elements may have used any of our builds. Put on one zero, their energies agreed within 0.13 meV per atom in nine of ten, but about one magnetic run in fifty ended in another state."}, "notes": ["The moments are spins alone, and a site's is that within a sphere whose radius is about 0.4 of its atom's shortest bond.", "A U can give moments to a compound with one d electron that really has none, as it does the metal SrVO₃, and VO₂, whose ions really pair."], "caution": "Some of these results are doubtful; see the notes after them.", "values": {"magnetic_order": "ferromagnetic", "kind_of_order_is_decided_in_this_method": true, "net_moment_μB_per_formula_unit": 1.0, "magnetisation_T": 0.12, "site_moments_μB": {"V": 0.83}, "list_of_orders": [{"order": "parallel spins", "energy_meV_per_magnetic_atom": 0}, {"order": "spins opposed in none of the V–V pairs at 4.56 Å, 1/4 at 5.31 Å and half at 5.45 Å", "energy_meV_per_magnetic_atom": 1.0}, {"order": "spins opposed in none of the V–V pairs at 4.56 Å, half at 5.31 Å and none at 5.45 Å", "energy_meV_per_magnetic_atom": 1.9}, {"order": "spins opposed in none of the V–V pairs at 4.56 Å, half at 5.31 Å and all at 5.45 Å", "energy_meV_per_magnetic_atom": 1.9}, {"order": "spins opposed in all of the V–V pairs at 4.56 Å, all at 5.31 Å and none at 5.45 Å", "energy_meV_per_magnetic_atom": 3.3}]}, "structure": {"cell": {"a": 4.556, "b": 5.454, "c": 9.163, "beta": 120.24}, "sites": [["V", "2a", 0, 0, 0], ["C", "4e", 0.331, 0.2306, 0.8251], ["O", "4e", 0.0717, 0.1941, 0.8376], ["O", "4e", 0.3093, 0.2043, 0.1863], ["O", "4e", 0.3654, 0.7021, 0.5449]], "relaxed_in": "r²SCAN+U (U = 1 eV on V)", "starting_structure": "a calculated one from the Alexandria database"}, "ground_state": {"method": "r²SCAN+U", "program": "dft", "energy_above_hull_meV_per_atom": 53}, "notes_on_the_results": {"notes": ["By their coarse meshes of k-points, the list's energies can be several meV off.", "This is the lowest state found from 15 collinear starts. The list's distances and energies, per V, are from rougher runs with fewer k-points, on the structure relaxed from parallel spins. With the full k-points, and relaxed only where that promised a gain, the best other state lies 1.0 meV per V higher. The best other state turns over less often than the simplest orders do, as with two layers up and two down, or unevenly, as with one spin in four. Against parallel spins, the lowest of the simplest lies at +3.3 meV per V with the full k-points. The list leaves out further states, from +3.7 up.", "The electrons with a U may settle in several states, and this is the lowest that a search found in this cell."]}}